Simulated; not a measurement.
{"formula": "BaCaAg2P2", "space_group": "P-3m1", "property": "Bader charges", "method": {"name": "r²SCAN, with Bader's analysis of the density", "program": "our DFT code", "known_error": "In our tests on over 100 crystals, our DFT code's and VASP's mean charges of an element differed by 0.01 e in the median, and by about 0.3 e at most, in perchlorates, where our DFT code's match a calculation with all the electrons."}, "notes": ["A Bader charge is not an oxidation state: in a salt it's usually smaller, and in an alloy it also counts how the atoms share the space.", "Our own script averages the atoms' charges, and gives any maximum of the density on a bond between two like atoms of a non-metal or metalloid to those atoms."], "caution": "The crystal's structure or ground state is in some doubt; see the notes after the results.", "values": {"mean_charges_e": {"Ba": 1.34, "Ca": 1.46, "Ag": -0.18, "P": -1.22}, "mean_basin_volumes_Å3": {"Ba": 26.5, "Ca": 13.6, "Ag": 22.3, "P": 27.6}}, "structure": {"cell": {"a": 4.416, "c": 8.282}, "sites": [["Ba", "1a", 0, 0, 0], ["Ca", "1b", 0, 0, 0.5], ["Ag", "2d", "1/3", "2/3", 0.2839], ["P", "2d", "1/3", "2/3", 0.7288]], "relaxed_in": "r²SCAN", "starting_structure": "a calculated one from the Alexandria database"}, "ground_state": {"method": "r²SCAN", "program": "our DFT code", "energy_above_hull_meV_per_atom": 11, "magnetic_order": "none"}, "notes_on_the_results": {"notes": ["The remaining notes are on the crystal's structure and ground state.", "In r²SCAN, a gap as narrow as this crystal's is often half the real one, or less."]}, "run_times": {"this_property": ["Our DFT code, r²SCAN single point with Bader charges (6 atoms, 375 k-points): 8 s on 4 vCPUs (AMD EPYC)."]}}